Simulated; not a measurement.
{"material": "W on α-Ga₂O₃(0001)", "family": "contacts to zinc oxide and gallium oxide", "design": {"semiconductor": "alpha-Ga2O3", "face": "(0001)", "contact": "W"}, "name": "W on α-Ga₂O₃(0001)", "semiconductor": "alpha-Ga2O3", "semiconductor_face": "(0001)", "contact": "W", "contact_structure": "bcc", "contact_space_group": "Im-3m", "spin": "none, so any magnetic order is left out", "terminating_element": null, "segregated_element": null, "method": "Periodic cells of alternating semiconductor and contact, each with two interfaces and its own orientation of the contact, which takes the strain. The learned potential PET-MAD chose each cell's endings and arrangement. Our DFT code then relaxed all but the semiconductor's middle in r²SCAN (PAW, 480 eV). A barrier joins r²SCAN's Fermi level to the bulk's HSE06 band edges through the electrostatic potential in that middle, with spin–orbit coupling in the valence edge. It and the interface energy are means of the cell's two interfaces. The interface energy is against the bulk semiconductor and the strained contact, whose strain energy is the learned potential's, at the chemical potentials given, which are in the middle of any range that is left free, and against the pure element for any added atoms. That with no reservoir has each cell at the potentials that favour it least, of those that the two crystals allow. A relaxation has settled once its forces are under 0.12 eV/Å and the next step promises under 0.03 eV, or once they are under 0.35 eV/Å and two steps have gained under 0.03 eV.", "check_against_measurements": {"summary": "This method failed its comparison with measurements on such contacts. Against published electron barriers of 28 contacts on ZnO and β-Ga₂O₃, it was 0.57 eV off (root mean square), and 0.28 eV too low on average. The difference between two contacts was 0.75 eV off, which is worse than the 0.25 eV of predicting none, as it makes barriers vary with the metal far more than measured ones do. Compounds and interface energies are unchecked. That comparison came before the search was made to favour stoichiometric faces, and a rerun of most of its cases was still worse than predicting none. The calculated gaps of ZnO and β-Ga₂O₃ are only 2.50 and 4.19 eV, against a measured 3.35 (as quoted in Allen's thesis, University of Canterbury, 2008) and 4.88 (as quoted by Mock et al., Physical Review B 96, 245205, 2017), so hole barriers are probably too low. So these values are this method's, and aren't known to be a real contact's.", "properties": {}}, "notes": ["with one cell, the barrier is that of the arrangement found, and another search could give a different one", "every interface is clean and at 0 K; the search lets the outer 3 to 4 Å of each crystal mix, which for a reactive metal can take up most or all of the contact, as that may be only 11 Å thick", "the search is short and can miss the lowest arrangement, and the barriers have no image lowering or band bending", "the k-mesh is shifted to leave out the zone's centre, so states at a band's very edge aren't sampled; a negative barrier means that the Fermi level lies in the band, and its size is rough", "VASP supplied the band edges' small steps from the k-mesh to the true extrema, and the spin–orbit shift", "in choosing the cells, any more or less O than a stoichiometric face has was priced at whichever end of the semiconductor's range of chemical potentials favours it least"], "caution": "Some of these results are doubtful; see the notes after them.", "electron_barrier_eV": 0.4, "hole_barrier_eV": 4.22, "hse06_band_gap_eV": 4.62, "interface_energy_J_per_m2": 1.88, "interface_energy_with_no_reservoir_J_per_m2": 2.95, "values_are": "means over the cells", "cells_without_a_result": 0, "barrier_standard_error_eV": 1.37, "barrier_standard_error_is": "from the difference between a cell's two interfaces", "chemical_potentials_against_the_elements_eV": {"Ga": -2.59, "O": -1.72, "W": 0.0}, "cells": [{"contact_face": "(110)", "contact_strains_percent": [-3.7, -5.6], "area_angstrom2": 64.5, "formula": "Ga54O86W58", "electron_barrier_eV": 0.4, "hole_barrier_eV": 4.22, "interface_energy_J_per_m2": 1.88, "rough_electron_barriers_at_the_semiconductors_upper_and_lower_faces_from_the_field_in_its_middle_eV": [-0.97, 1.77], "k_mesh": [6, 2, 1], "largest_force_eV_per_angstrom": 0.273, "relaxation_settled": true, "thickest_mixed_layer_angstrom": 0.0, "contact_atoms": 58, "contact_atoms_over_3.6_angstrom_from_the_semiconductors": 39, "structure_from_the_learned_potential": {"lattice_angstrom": [[4.984, 0.0, 0.0], [-2.492, 12.95, 0.0], [-1.533, 0.335, 35.2]], "species": ["W", "W", "W", "W", "W", "W", "W", "W", "W", "W", "W", "W", "W", "W", "W", "W", "W", "W", "W", "O", "O", "O", "O", "O", "O", "O", "O", "O", "Ga", "Ga", "Ga", "Ga", "Ga", "Ga", "O", "O", "O", "O", "O", "O", "O", "O", "O", "Ga", "Ga", "Ga", "Ga", "Ga", "Ga", "O", "O", "O", "O", "O", "O", "O", "O", "O", "Ga", "Ga", "Ga", "Ga", "Ga", "Ga", "O", "O", "O", "O", "O", "O", "O", "O", "O", "Ga", "Ga", "Ga", "Ga", "Ga", "Ga", "O", "O", "O", "O", "O", "O", "O", "O", "O", "Ga", "Ga", "Ga", "Ga", "Ga", "Ga", "O", "O", "O", "O", "O", "O", "O", "O", "O", "Ga", "Ga", "Ga", "Ga", "Ga", "Ga", "O", "O", "O", "O", "O", "O", "O", "O", "O", "Ga", "Ga", "Ga", "Ga", "Ga", "Ga", "O", "O", "O", "O", "O", "O", "O", "O", "O", "Ga", "Ga", "Ga", "Ga", "Ga", "Ga", "O", "O", "O", "O", "O", "O", "O", "O", "O", "Ga", "Ga", "Ga", "Ga", "Ga", "Ga", "O", "O", "O", "O", "O", "W", "W", "W", "W", "W", "W", "W", "W", "W", "W", "W", "W", "W", "W", "W", "W", "W", "W", "W", "W", "W", "W", "W", "W", "W", "W", "W", "W", "W", "W", "W", "W", "W", "W", "W", "W", "W", "W", "W"], "cartesian_positions_angstrom": [[-1.021, 5.604, -13.26], [2.319, 1.735, -13.223], [-1.523, 8.208, -13.236], [1.207, 6.899, -13.238], [0.06, 0.443, -13.201], [0.29, 12.089, -13.198], [0.737, 9.491, -13.196], [-1.986, 10.792, -13.182], [-0.459, 3.044, -13.188], [1.756, 4.311, -13.169], [2.365, 6.138, -11.019], [1.18, 2.477, -10.947], [-0.322, 7.432, -10.925], [3.878, 1.191, -10.866], [-0.98, 12.799, -10.844], [1.671, 11.483, -10.815], [-0.674, 10.126, -10.82], [1.982, 8.734, -10.822], [-0.021, 4.804, -10.786], [1.536, 5.403, -9.412], [1.796, 2.754, -9.161], [-0.827, 4.524, -9.047], [-0.51, 7.175, -9.002], [3.985, 1.324, -8.968], [1.612, 0.075, -8.946], [1.787, 11.416, -8.916], [-0.827, 10.039, -8.926], [1.804, 8.768, -8.923], [2.479, 4.249, -8.158], [2.464, 12.94, -7.967], [0.101, 8.654, -7.976], [2.465, 1.408, -7.678], [-0.065, 5.765, -7.64], [2.566, 10.074, -7.61], [0.95, 4.328, -6.851], [3.204, 5.639, -6.823], [3.22, 2.988, -6.805], [0.773, 1.334, -6.744], [0.779, 7.26, -6.744], [3.447, 0.022, -6.703], [-1.476, 8.638, -6.704], [-1.729, 11.62, -6.685], [0.835, 9.938, -6.682], [2.498, 7.19, -5.911], [0.018, 11.506, -5.898], [-0.016, 2.891, -5.942], [2.482, 4.316, -5.322], [-0.001, 8.634, -5.234], [4.989, 0.006, -5.227], [-0.754, 4.198, -4.544], [1.734, 5.873, -4.509], [-0.981, 7.178, -4.499], [1.744, 8.492, -4.484], [-0.754, 10.206, -4.477], [1.51, 11.512, -4.476], [-0.75, 12.826, -4.479], [4.224, 1.588, -4.497], [1.508, 2.882, -4.52], [0.0, 5.755, -3.657], [2.492, 10.072, -3.657], [2.492, 1.439, -3.657], [2.492, 7.194, -3.064], [0.0, 11.511, -3.064], [0.0, 2.878, -3.064], [3.249, 8.761, -2.24], [0.757, 7.066, -2.24], [3.471, 5.755, -2.24], [3.249, 0.128, -2.24], [-1.736, 11.382, -2.24], [0.979, 10.072, -2.24], [0.757, 4.445, -2.24], [3.249, 2.75, -2.24], [0.979, 1.439, -2.24], [0.0, 8.633, -1.417], [0.0, 0.0, -1.417], [2.492, 4.316, -1.417], [0.0, 5.755, -0.823], [2.492, 10.072, -0.823], [2.492, 1.439, -0.823], [1.736, 5.627, 0.0], [-0.757, 7.322, 0.0], [1.513, 8.633, 0.0], [-0.757, 9.944, 0.0], [1.736, 11.639, 0.0], [-0.979, 12.95, 0.0], [4.228, 1.311, 0.0], [1.736, 3.006, 0.0], [4.005, 4.316, 0.0], [2.492, 7.194, 0.823], [0.0, 11.511, 0.823], [0.0, 2.878, 0.823], [0.0, 8.633, 1.417], [2.492, 12.95, 1.417], [2.492, 4.316, 1.417], [0.757, 10.2, 2.24], [3.249, 8.505, 2.24], [0.979, 7.194, 2.24], [0.757, 1.567, 2.24], [0.757, 12.821, 2.24], [-1.513, 11.511, 2.24], [3.249, 5.884, 2.24], [0.757, 4.188, 2.24], [3.471, 2.878, 2.24], [2.492, 10.072, 3.064], [2.492, 1.439, 3.064], [0.0, 5.755, 3.064], [2.492, 7.194, 3.657], [0.0, 11.511, 3.657], [0.0, 2.878, 3.657], [-0.769, 7.063, 4.541], [1.748, 8.757, 4.528], [-0.963, 10.079, 4.543], [1.73, 11.383, 4.535], [1.743, 0.119, 4.546], [4.007, 1.451, 4.539], [1.725, 2.749, 4.539], [-0.757, 4.432, 4.549], [1.513, 5.765, 4.538], [0.012, 8.623, 5.299], [2.489, 12.956, 5.288], [2.484, 4.32, 5.323], [2.506, 10.062, 5.872], [2.487, 1.458, 5.892], [-0.007, 5.746, 5.901], [0.752, 7.307, 6.784], [3.473, 0.021, 6.79], [3.25, 5.618, 6.802], [0.804, 9.923, 6.79], [-1.741, 11.621, 6.801], [0.973, 4.338, 6.812], [3.213, 2.994, 6.825], [0.772, 1.329, 6.814], [-1.511, 8.648, 6.81], [0.021, 11.491, 7.479], [2.496, 7.179, 7.54], [-0.028, 2.918, 7.559], [0.025, 0.028, 8.119], [0.01, 8.556, 8.145], [2.459, 4.37, 8.205], [-0.652, 10.19, 9.004], [1.543, 11.554, 9.024], [1.743, 8.476, 9.02], [-0.75, 12.784, 9.046], [4.272, 1.562, 9.05], [-0.798, 4.192, 9.062], [-0.99, 7.186, 9.064], [1.479, 2.909, 9.09], [1.673, 5.892, 9.103], [2.549, 10.069, 9.441], [2.497, 1.446, 9.552], [-0.048, 5.739, 10.047], [2.514, 7.154, 10.389], [0.075, 11.494, 10.388], [-0.023, 2.933, 10.448], [2.674, 10.099, 11.31], [2.648, 1.46, 11.418], [-2.269, 12.853, 11.461], [0.275, 8.694, 11.424], [1.783, 4.379, 11.45], [0.009, 4.448, 12.645], [-0.332, 7.165, 12.641], [1.945, 8.651, 12.673], [-0.607, 10.068, 12.68], [-0.619, 12.905, 12.71], [1.811, 11.471, 12.701], [4.424, 1.317, 12.737], [2.378, 5.909, 12.736], [2.663, 3.211, 12.809], [2.115, 1.404, 14.972], [1.059, 6.599, 14.956], [3.344, 7.9, 14.97], [0.616, 9.195, 14.978], [2.883, 10.493, 15.006], [3.793, 5.293, 15.009], [4.886, 0.129, 15.07], [1.552, 4.011, 15.051], [0.157, 11.761, 15.097], [4.328, 2.723, 15.114], [-0.766, 9.829, 17.346], [1.968, 8.536, 17.314], [-1.253, 12.426, 17.366], [1.486, 11.124, 17.356], [0.736, 2.064, 17.372], [3.48, 0.772, 17.384], [0.217, 4.665, 17.357], [2.966, 3.361, 17.362], [-0.284, 7.249, 17.312], [2.455, 5.954, 17.321], [2.841, 10.481, 19.669], [0.588, 9.186, 19.66], [4.852, 0.121, 19.69], [0.11, 11.774, 19.684], [4.348, 2.72, 19.689], [2.113, 1.419, 19.68], [3.836, 5.302, 19.66], [1.599, 4.01, 19.667], [3.324, 7.893, 19.643], [1.084, 6.597, 19.646]]}, "structure_relaxed_in_r2scan": {"lattice_angstrom": [[4.984, 0.0, 0.0], [-2.492, 12.95, 0.0], [-1.518, 0.358, 35.143]], "species": ["W", "W", "W", "W", "W", "W", "W", "W", "W", "W", "W", "W", "W", "W", "W", "W", "W", "W", "W", "O", "O", "O", "O", "O", "O", "O", "O", "O", "Ga", "Ga", "Ga", "Ga", "Ga", "Ga", "O", "O", "O", "O", "O", "O", "O", "O", "O", "Ga", "Ga", "Ga", "Ga", "Ga", "Ga", "O", "O", "O", "O", "O", "O", "O", "O", "O", "Ga", "Ga", "Ga", "Ga", "Ga", "Ga", "O", "O", "O", "O", "O", "O", "O", "O", "O", "Ga", "Ga", "Ga", "Ga", "Ga", "Ga", "O", "O", "O", "O", "O", "O", "O", "O", "O", "Ga", "Ga", "Ga", "Ga", "Ga", "Ga", "O", "O", "O", "O", "O", "O", "O", "O", "O", "Ga", "Ga", "Ga", "Ga", "Ga", "Ga", "O", "O", "O", "O", "O", "O", "O", "O", "O", "Ga", "Ga", "Ga", "Ga", "Ga", "Ga", "O", "O", "O", "O", "O", "O", "O", "O", "O", "Ga", "Ga", "Ga", "Ga", "Ga", "Ga", "O", "O", "O", "O", "O", "O", "O", "O", "O", "Ga", "Ga", "Ga", "Ga", "Ga", "Ga", "O", "O", "O", "O", "O", "W", "W", "W", "W", "W", "W", "W", "W", "W", "W", "W", "W", "W", "W", "W", "W", "W", "W", "W", "W", "W", "W", "W", "W", "W", "W", "W", "W", "W", "W", "W", "W", "W", "W", "W", "W", "W", "W", "W"], "cartesian_positions_angstrom": [[-1.09, 5.591, -13.168], [2.213, 1.735, -13.158], [-1.576, 8.203, -13.206], [1.157, 6.89, -13.187], [-0.035, 0.434, -13.166], [0.203, 12.079, -13.172], [0.677, 9.493, -13.163], [-2.05, 10.783, -13.147], [-0.561, 3.038, -13.131], [1.677, 4.298, -13.124], [2.369, 6.185, -10.951], [1.04, 2.408, -10.827], [-0.324, 7.487, -10.892], [3.73, 1.154, -10.857], [-1.071, 12.778, -10.817], [1.61, 11.508, -10.788], [-0.722, 10.121, -10.752], [1.949, 8.756, -10.798], [0.1, 4.917, -10.748], [1.58, 5.446, -9.259], [1.732, 2.762, -9.082], [-0.796, 4.534, -9.038], [-0.513, 7.192, -8.941], [3.91, 1.326, -8.923], [1.542, 0.071, -8.891], [1.732, 11.428, -8.87], [-0.837, 10.048, -8.856], [1.795, 8.785, -8.868], [2.532, 4.237, -8.143], [2.4, 12.955, -7.963], [0.108, 8.662, -7.951], [2.419, 1.393, -7.679], [-0.012, 5.771, -7.669], [2.56, 10.086, -7.622], [0.963, 4.331, -6.791], [3.258, 5.62, -6.771], [3.219, 2.985, -6.77], [0.749, 1.329, -6.692], [0.789, 7.268, -6.689], [3.419, 0.031, -6.643], [-1.478, 8.654, -6.644], [-1.755, 11.622, -6.64], [0.832, 9.938, -6.625], [2.522, 7.181, -5.925], [-0.003, 11.5, -5.9], [-0.021, 2.901, -5.942], [2.474, 4.316, -5.333], [0.01, 8.628, -5.238], [4.978, 0.004, -5.238], [-0.765, 4.193, -4.502], [1.748, 5.868, -4.465], [-0.981, 7.181, -4.461], [1.746, 8.491, -4.445], [-0.745, 10.198, -4.435], [1.504, 11.514, -4.44], [-0.767, 12.826, -4.44], [4.228, 1.584, -4.457], [1.508, 2.884, -4.481], [0.0, 5.755, -3.657], [2.492, 10.072, -3.657], [2.492, 1.439, -3.657], [2.492, 7.194, -3.064], [0.0, 11.511, -3.064], [0.0, 2.878, -3.064], [3.249, 8.761, -2.24], [0.757, 7.066, -2.24], [3.471, 5.755, -2.24], [3.249, 0.128, -2.24], [-1.736, 11.382, -2.24], [0.979, 10.072, -2.24], [0.757, 4.445, -2.24], [3.249, 2.75, -2.24], [0.979, 1.439, -2.24], [0.0, 8.633, -1.417], [0.0, 0.0, -1.417], [2.492, 4.316, -1.417], [0.0, 5.755, -0.823], [2.492, 10.072, -0.823], [2.492, 1.439, -0.823], [1.736, 5.627, 0.0], [-0.757, 7.322, 0.0], [1.513, 8.633, 0.0], [-0.757, 9.944, 0.0], [1.736, 11.639, 0.0], [-0.979, 12.95, 0.0], [4.228, 1.311, 0.0], [1.736, 3.006, 0.0], [4.005, 4.316, 0.0], [2.492, 7.194, 0.823], [0.0, 11.511, 0.823], [0.0, 2.878, 0.823], [0.0, 8.633, 1.417], [2.492, 12.95, 1.417], [2.492, 4.316, 1.417], [0.757, 10.2, 2.24], [3.249, 8.505, 2.24], [0.979, 7.194, 2.24], [0.757, 1.567, 2.24], [0.757, 12.821, 2.24], [-1.513, 11.511, 2.24], [3.249, 5.884, 2.24], [0.757, 4.188, 2.24], [3.471, 2.878, 2.24], [2.492, 10.072, 3.064], [2.492, 1.439, 3.064], [0.0, 5.755, 3.064], [2.492, 7.194, 3.657], [0.0, 11.511, 3.657], [0.0, 2.878, 3.657], [-0.759, 7.067, 4.507], [1.739, 8.757, 4.498], [-0.968, 10.075, 4.516], [1.742, 11.384, 4.498], [1.738, 0.116, 4.5], [4.007, 1.435, 4.486], [1.733, 2.747, 4.488], [-0.753, 4.443, 4.499], [1.518, 5.755, 4.499], [0.009, 8.624, 5.317], [2.493, 12.957, 5.295], [2.494, 4.309, 5.316], [2.502, 10.059, 5.88], [2.499, 1.439, 5.878], [0.004, 5.747, 5.904], [0.758, 7.317, 6.752], [3.478, -0.012, 6.728], [3.252, 5.636, 6.741], [0.788, 9.932, 6.754], [-1.726, 11.62, 6.76], [0.985, 4.315, 6.744], [3.224, 2.989, 6.729], [0.786, 1.317, 6.745], [-1.512, 8.64, 6.774], [0.027, 11.493, 7.528], [2.497, 7.175, 7.572], [-0.032, 2.903, 7.547], [0.048, 0.013, 8.11], [0.006, 8.564, 8.161], [2.485, 4.375, 8.17], [-0.677, 10.191, 8.985], [1.54, 11.544, 8.987], [1.741, 8.496, 8.998], [-0.715, 12.81, 8.994], [4.287, 1.551, 8.914], [-0.776, 4.171, 8.951], [-0.992, 7.197, 9.032], [1.535, 2.907, 8.989], [1.682, 5.89, 9.022], [2.538, 10.075, 9.496], [2.559, 1.464, 9.532], [-0.062, 5.709, 10.064], [2.492, 7.115, 10.41], [0.069, 11.53, 10.465], [0.111, 2.993, 10.46], [2.632, 10.141, 11.338], [2.835, 1.492, 11.36], [-2.223, 12.916, 11.431], [0.229, 8.731, 11.48], [1.809, 4.392, 11.448], [0.0, 4.534, 12.613], [-0.373, 7.219, 12.708], [1.903, 8.687, 12.696], [-0.669, 10.138, 12.716], [-0.557, 13.009, 12.668], [1.822, 11.608, 12.69], [4.644, 1.543, 12.636], [2.348, 5.97, 12.723], [2.654, 3.202, 12.796], [2.021, 1.42, 15.022], [1.011, 6.607, 14.955], [3.296, 7.934, 14.975], [0.57, 9.235, 14.981], [2.818, 10.528, 15.014], [3.73, 5.288, 14.996], [4.811, 0.146, 15.019], [1.483, 4.008, 15.023], [0.081, 11.795, 15.096], [4.25, 2.719, 15.075], [-0.827, 9.852, 17.348], [1.909, 8.556, 17.308], [-1.33, 12.447, 17.368], [1.416, 11.143, 17.358], [0.669, 2.087, 17.364], [3.413, 0.79, 17.382], [0.158, 4.686, 17.34], [2.901, 3.381, 17.357], [-0.342, 7.266, 17.298], [2.398, 5.968, 17.308], [2.786, 10.494, 19.65], [0.536, 9.199, 19.646], [4.783, 0.14, 19.679], [0.05, 11.791, 19.678], [4.276, 2.736, 19.681], [2.037, 1.439, 19.673], [3.782, 5.321, 19.645], [1.537, 4.026, 19.672], [3.279, 7.905, 19.633], [1.04, 6.613, 19.642]]}}], "notes_on_the_results": {"notes": ["at electron barriers under 0.27 eV the Fermi level is inside r²SCAN's own conduction band, whose electrons may hold the barrier up", "the search could add or remove atoms at the chemical potentials given, as if from a reservoir, and the interface energy includes what that gained; had the two crystals been their only source, with pure elements left over, the same cells would give 2.95 J/m², or less if those elements reacted in turn"]}, "run_times": ["structure search with the learned potential PET-MAD (198 atoms): 647 s on 16 vCPUs (Intel Xeon).", "r²SCAN relaxation in our DFT code (198 atoms): 707 s on 16 vCPUs (AMD EPYC).", "r²SCAN single point in our DFT code (198 atoms): 899 s on 16 vCPUs (AMD EPYC)."]}